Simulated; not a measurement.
{"formula": "Na2PbPuTe4", "space_group": "P2/m", "property": "magnetic ground state among collinear orders", "method": {"name": "r²SCAN+rVV10", "program": "dft", "known_error": "On compounds of Ce, Yb and the actinides in our tests, it told rightly whether a magnet has a net moment or is an antiferromagnet in 29 of 41, and gave moments to 30 of 43 that have no magnetic order."}, "notes": ["The moments are spins alone, and a site's is that within a sphere whose radius is about 0.4 of its atom's shortest bond.", "A label such as Te1 counts that element's sites, in the structure's order.", "The values with spin–orbit coupling rest on a further run, with no atom moved and the spins started along c. All the others leave it out. A small change in an actinide's spin doesn't show that the coupling matters little.", "A partly filled 5f shell has several states in r²SCAN, and a calculation can end in one that is up to 0.1 eV per atom above the lowest, with another gap and another ranking of the magnetic orders.", "The moments on plutonium are the spins alone, without the orbital moment, which opposes the spin and is usually as large or larger. The real moments on plutonium, and their order, may be quite different, or they may vanish. With five 5f electrons plutonium's real moment is about 1 μB at most, and with six it is zero, so a larger spin here doesn't mean a larger real moment.", "Without spin–orbit coupling, the gap in r²SCAN+rVV10 of a compound of Pb, Bi or Po can be far wider than the real one, as it is in PbTe and Bi₂Te₃."], "caution": "Some of these results are doubtful; see the notes after them.", "structure": {"cell": {"a": 7.778, "b": 4.517, "c": 7.854, "beta": 109.3}, "sites": [["Na", "1a", 0, 0, 0], ["Na", "1f", 0, 0.5, 0.5], ["Pb", "1e", 0.5, 0.5, 0], ["Pu", "1g", 0.5, 0, 0.5], ["Te", "2m", 0.2596, 0, 0.7371], ["Te", "2n", 0.2639, 0.5, 0.2658]], "relaxed_in": "r²SCAN+rVV10", "starting_structure": "a calculated one from the Alexandria database"}, "values": {"magnetic_order": "antiferromagnetic", "kind_of_order_is_decided_in_this_method": true, "net_moment_μB_per_formula_unit": 0.0, "site_moments_μB": {"Pu": [4.64, -4.64], "Te1": [0.12, -0.12]}, "with_spin_orbit": {"sizes_of_spin_moments_μB": {"Pu": 4.41}}, "without_it_on_the_same_k_points": {"sizes_of_spin_moments_μB": {"Pu": 4.64}}, "list_of_orders": [{"order": "the ground state's order (spins opposed in all of the Pu–Pu pairs at 4.52 Å, none at 7.78 Å and all at 7.85 Å)", "energy_meV_per_magnetic_atom": -13.5}, {"order": "spins opposed in all of the Pu–Pu pairs at 4.52 Å, none at 7.78 Å and half at 7.85 Å", "energy_meV_per_magnetic_atom": -11.2}, {"order": "spins opposed in all of the Pu–Pu pairs at 4.52 Å, all at 7.78 Å and all at 7.85 Å", "energy_meV_per_magnetic_atom": -9.2}, {"order": "spins opposed in all of the Pu–Pu pairs at 4.52 Å, none at 7.78 Å and none at 7.85 Å", "energy_meV_per_magnetic_atom": -7.9}, {"order": "parallel spins", "energy_meV_per_magnetic_atom": 0}]}, "ground_state": {"method": "r²SCAN+rVV10", "program": "dft", "energy_above_hull_meV_per_atom": 29}, "notes_on_the_results": {"notes": ["By their coarse meshes of k-points, the list's energies can be several meV off.", "Spins are opposed in all of the Pu–Pu pairs at 4.52 Å. The spins form alternating (011) layers, 3.9 Å apart.", "This is the lowest state found from nine collinear starts. The list's distances and energies, per Pu, are from rougher runs with fewer k-points, on the structure relaxed from parallel spins. With the full k-points, and relaxed only where that promised a gain, this state lies 13.7 meV per Pu below parallel spins. Relaxing this order promised next to no gain, so its structure is the one to which the parallel start relaxed. The list leaves out further states, from −7.0 up."]}}